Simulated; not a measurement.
{"formula": "Y(BH4)3", "space_group": "Fm-3c", "property": "lattice thermal conductivity", "of": {"temperature_K": 300}, "method": {"name": "the phonons' Boltzmann equation with three-phonon, four-phonon and isotope scattering, and wave-like tunnelling between branches, on forces from r²SCAN", "program": "The DFT code, phono3py 4.13 and FourPhonon 1.3, with our own scripts for the force constants", "known_error": "In our tests near 300 K, some in PBEsol, crystals that were too anharmonic for this method or had imaginary modes came out at 0.3 to 4 times the measured value."}, "notes": ["The crystal is taken as perfectly ordered, and any mixing of its elements on one kind of site, as in a solid solution, would usually lower the conductivity, and greatly if their masses differ widely.", "Wavevectors q are in the reciprocal axes of the conventional cell.", "The remaining notes are on the crystal's structure and ground state.", "The gap in r²SCAN is typically 20 to 30% too narrow, by our tests."], "caution": "Some of these results are doubtful; see the notes after them.", "structure": {"cell": {"a": 10.993}, "sites": [["Y", "8b", 0, 0, 0], ["B", "24c", 0.25, 0, 0], ["H", "96i", 0, 0.0927, 0.1886]], "relaxed_in": "r²SCAN", "starting_structure": "a calculated one from the Open Quantum Materials Database"}, "values": {"conductivity_W_per_m_K": null}, "ground_state": {"method": "r²SCAN", "program": "dft", "energy_above_hull_meV_per_atom": 0, "magnetic_order": "none"}, "notes_on_the_results": {"notes": ["The conductivity isn't settled, since the calculation gives its phonons a mean width of 10.4% of their frequencies, which is too wide for the method, whose limit is 8%. That width may be the method's error, since the crystal has stiff bonds, with phonons up to 2444 cm⁻¹, and where such bonds swing, as in a molecular ion, this method can overstate four-phonon scattering. Without four-phonon scattering, whose calculated rates are unsure once they are so high, the mean width would be 1.5%. The fitted force constants give no imaginary phonon.", "The solution itself came to 6.18 W/(m K), as a mean over directions. That and the figures below may be far off, and count as no values. In our tests, crystals that were too anharmonic mostly came out at 0.4 to 0.9 times their measured conductivities, but CuI at 4 times. The force constants were fitted to the forces in 28 randomly displaced supercells, with Born charges found by perturbation theory with r²SCAN.", "The heat capacity is 1.49 MJ/(m³ K). In displacements as large as classical thermal motion's, the cubic forces are 18% of the harmonic ones. The strongest bonds set that figure, which says little of a loosely held atom. Over all the modes, most of which carry little heat, the phonons' widths are on average 10.4% of their frequencies, and would be 1.5% without four-phonon scattering. Four-phonon collisions make 18% of the scattering of those that carry the heat.", "Half of the heat is carried by phonons below 86 cm⁻¹, and nine tenths below 132, in a spectrum that reaches 2444 and whose widest gap runs from 1361 to 2355. Half is carried by free paths of over 25 nm, in modes that hold 2.9% of the heat capacity. Half is carried by phonons that are faster than 4.0 km/s, and half by those that live longer than 6.4 ps. These medians follow whichever modes still carry the heat, so more scattering can raise them.", "By frequency, 15% of the heat is carried below 60 cm⁻¹, and from there, in steps of 20 cm⁻¹, the shares are 29, 30, 13, 6 and 4%, with 4% above 160. By branch, counted from the lowest at each wavevector, the first 6 carry 19, 23, 30, 7, 8 and 5%, and the other 90 together 8%.", "These are the 8 modes with the largest shares of the heat on this mesh of 125 wavevectors, each with its number of equivalent wavevectors, its frequency, speed and lifetime, and their joint share: branch 3 at q = (1/5, 1/5, 1/5), ×8, 61 cm⁻¹, 5.5 km/s, 14 ps, 10.9%; branch 3 at q = (2/5, 0, 0), ×6, 86 cm⁻¹, 6.1 km/s, 11 ps, 6.8%; branch 2 at q = (3/5, 1/5, 1/5), ×24, 69 cm⁻¹, 4.3 km/s, 5.7 ps, 5.8%; branch 3 at q = (4/5, 2/5, 0), ×24, 100 cm⁻¹, 4.6 km/s, 5.8 ps, 5.5%; branch 3 at q = (2/5, 2/5, 0), ×12, 99 cm⁻¹, 4.6 km/s, 8.9 ps, 5.3%; branch 1 at q = (1/5, 1/5, 1/5), ×8, 46 cm⁻¹, 4.2 km/s, 10 ps, 4.7%; branch 2 at q = (1/5, 1/5, 1/5), ×8, 46 cm⁻¹, 4.2 km/s, 10 ps, 4.7%; branch 1 at q = (3/5, 3/5, 1/5), ×24, 79 cm⁻¹, 3.8 km/s, 6.6 ps, 4.6%. The modes nearest Γ also stand for the longer waves that the mesh misses, so their shares, and those of the lowest frequencies, depend on the mesh. The four-phonon rates are sampled at random, so the lifetime and share of a mode that is scattered mostly that way can be far off.", "It would be 28% higher without four-phonon scattering, 1% higher with one isotope of each element, and the same by relaxation times. Tunnelling between modes gives 8% of it, or 0.48 W/(m K), which is left out of the shares of the heat above. Our own correction for the longest sound waves, which phono3py's mesh samples poorly, gives 15% of the conductivity. In grains of 100 nm, whose walls scatter every phonon, it is 4.67 W/(m K), or 76% as much. Of the heat in those grains, tunnelling aside, half is carried below 87 cm⁻¹ and nine tenths below 140, and the lowest three branches carry 68%. Tunnelling isn't calculated again for the mean values without four-phonon scattering, with one isotope of each element and in grains, but is held at 0.48 W/(m K).", "By the fitted force constants, the lowest optical mode at Γ is 101 cm⁻¹, with 73% of its kinetic energy on B and 27% on H; and the lowest mode of the waves that double the cell, at X, is 58 cm⁻¹, moving the atoms mostly across the wavevector, with 75% of its kinetic energy on Y and 18% on B.", "At 300 K its phonons are strongly damped. Heat then also shifts their frequencies, which is left out, and can change the value by a third or more. The widths and the four-phonon share may be too high, and the conductivity too low, since the crystal has stiff bonds, with phonons up to 2444 cm⁻¹, and where such bonds swing, as in a molecular ion, this method can overstate four-phonon scattering. Hydrogen's zero-point motion is large, and its effect on the force constants is left out. In our test, r²SCAN gave LiH 1.5 times its measured conductivity, and NaH 3 times a pressed pellet's.", "A separate calculation of its harmonic spectrum, by frozen waves, found no imaginary mode at its own wavevectors."]}, "run_times": {"this_property": ["Drawing of randomly displaced supercells: 2 s on 4 vCPUs (AMD EPYC).", "r²SCAN single point, 32 runs: from 9 s (96 atoms, 9 k-points) to 25 s (160 atoms, 12 k-points) on 16 vCPUs, summing to 7.8 min.", "r²SCAN DFPT permittivity and Born charges with their ground state (32 atoms, 3×3×3 k-mesh, further k-points of its own for the field's response): 10 s on 16 vCPUs (AMD EPYC).", "phono3py and FourPhonon, phonon Boltzmann transport with three-phonon scattering and randomly sampled four-phonon processes, after a fit of force constants to given forces (32 atoms, 125 three-phonon q-points): 88 s on 16 vCPUs (Intel Xeon).", "Together these used 2.5 vCPU-hours."]}}